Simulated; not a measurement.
{"formula": "Pr3WO6(BO3)", "space_group": "P6_3", "property": "band gap", "method": {"name": "HSE06, without phonons or spin–orbit coupling, but for the values that name the coupling", "program": "our DFT code"}, "notes": ["HSE06's band edges were sought on its k-mesh, at points where the ground state's bands lie at or near their edges, and where its own levels pointed to a narrower gap. So a place that symmetry doesn't fix is usually taken from those bands, and is only rough.", "Real 4f levels can lie within the gap, and absorb light below it.", "Coordinates of k are in the reciprocal axes of the conventional cell.", "The remaining notes are on the crystal's structure and ground state.", "Pr is calculated as trivalent, with its 4f electrons held in the core, so their moment and levels are left out. Its PAW file is pslibrary's, regenerated with an added f projector that was set by agreement with VASP.", "Pr's filled 4f level can really lie above the anions' bands, and narrow the gap greatly. Pr₂O₃'s measured optical gap is 3.9 eV (quoted by Boust et al., arXiv:2110.00400), while in our test HSE06 gave 5.3 with Pr's 4f shell frozen.", "The ground state's values with spin–orbit coupling are our DFT code's without it, plus the changes that VASP finds in r²SCAN, since our DFT code can't add it with our PAW files that hold 4f electrons in the core."], "values": {"band_gap_eV": 4.89, "gap_type": "indirect, but nearly direct", "valence_top_at": "M", "conduction_bottom_at": "Γ", "least_direct_gap_eV": 4.91, "least_direct_gap_at": "near k = (0, 0, 0.06)", "band_gap_with_spin_orbit_eV": 4.82, "least_direct_gap_with_spin_orbit_eV": 4.84}, "structure": {"cell": {"a": 8.774, "c": 5.578}, "sites": [["Pr", "6c", 0.0842, 0.3592, 0], ["W", "2b", "1/3", "2/3", 0.459], ["B", "2a", 0, 0, 0.3431], ["O", "6c", 0.0449, 0.1741, 0.3508], ["O", "6c", 0.1402, 0.6213, 0.2352], ["O", "6c", 0.2013, 0.7285, 0.6604]], "relaxed_in": "r²SCAN", "starting_structure": "a calculated one from the Materials Project"}, "ground_state": {"method": "r²SCAN", "program": "our DFT code", "energy_above_hull_meV_per_atom": 0, "band_gap_eV": 3.81, "band_gap_with_spin_orbit_eV": 3.75, "magnetic_order_without_4f_moments": "none"}, "notes_on_the_results": {"notes": ["The gap with spin–orbit coupling is HSE06's, less the 0.07 eV that the coupling takes from the gap in VASP's r²SCAN on this structure. That is only an estimate. The least direct gap with it is estimated in the same way. The coupling can't be added in our DFT code, since our PAW files with 4f electrons in the core are only scalar-relativistic."], "on_the_method": {"known_error": "In our tests on 35 oxides of early transition metals to which it gave over 4 eV, HSE06's gap was always wider than the measured one, mostly an edge of absorption, by 1.0 eV on average."}}, "run_times": {"this_property": ["Our DFT code, HSE06 single point with band energies (28 atoms, 36 k-points, bands at 4 k-points): 4.7 min on 16 vCPUs (AMD EPYC)."]}}